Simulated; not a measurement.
{"formula": "RuAl", "space_group": "Pm-3m", "property": "lattice thermal conductivity", "of": {"temperature_K": 600}, "method": {"name": "the phonons' Boltzmann equation with three-phonon, four-phonon and isotope scattering but none by electrons, and wave-like tunnelling between branches, on forces from r²SCAN", "program": "The DFT code, phono3py 4.13 and FourPhonon 1.3, with our own scripts for the force constants", "known_error": "In our test on six metals, against the lattice's part in published calculations that have the electrons' scattering, three came within 15% and three were about 2 to 4 times too high, and four carbides and nitrides that we checked for their high values were 4 to 9 times too high."}, "notes": ["The conductivity is a mean over directions, for the perfect lattice as it is at 0 K, whether or not that survives to this temperature.", "The force constants were fitted to the forces in 72 randomly displaced supercells, without the long-range forces of Born charges, which need a gap.", "In r²SCAN the crystal has no gap, or one of under 0.1 eV. Heat that electrons carry, which is most of a good metal's, is left out, and so is their scattering of phonons. In our test, InAs, InSb and black phosphorus, whose calculated gaps are under 0.1 eV, came within 13% of their measured conductivities. Cu, TiC and θ-TaN came within 15% of the lattice's part in published calculations that have that scattering, but W was 4 times as high. Al was about 2 to 3.5 times as high as published even without it.", "The strongest bonds set the cubic forces' share, which says little of a loosely held atom.", "The carriers' medians are weighted by the heat that each mode carries, and that of the free path needn't be the product of the other two. These medians follow whichever modes still carry the heat, so more scattering can raise them.", "Branches are counted from the lowest at each wavevector.", "The phonons' mesh has 9,261 wavevectors, and a listed mode's share of the heat is that of all its equivalent wavevectors together. The modes nearest Γ also stand for the longer waves that the mesh misses, so their shares, and those of the lowest frequencies, depend on the mesh. The four-phonon rates are sampled at random, so the lifetime and share of a mode that is scattered mostly that way can be far off.", "Tunnelling between branches is in the conductivity, and is left out of the shares of the heat and of the medians. Tunnelling isn't calculated again for any figure in grains, with one isotope or without four-phonon scattering.", "The grains' walls are taken to scatter every phonon.", "The heat capacity and the diffusivity too are the vibrations' alone.", "The supercells' electrons are smeared by 0.2 eV, which weakens any anomaly that comes from the Fermi surface.", "Wavevectors q are in the reciprocal axes of the conventional cell."], "caution": "Some of these results are doubtful; see the notes after them.", "structure": {"cell": {"a": 2.982}, "sites": [["Ru", "1a", 0, 0, 0], ["Al", "1b", 0.5, 0.5, 0.5]], "relaxed_in": "r²SCAN", "starting_structure": "a measured one from the Crystallography Open Database"}, "values": {"conductivity_W_per_m_K": 20, "isotopically_pure_conductivity_W_per_m_K": 21, "conductivity_in_100_nm_grains_W_per_m_K": 11, "lattice_thermal_diffusivity_mm2_per_s": 6.6, "isochoric_heat_capacity_MJ_per_m3_K": 3.03, "heat_carriers": {"median_free_path_nm": 98, "median_speed_km_per_s": 3.4, "median_lifetime_ps": 26, "percent_of_heat_capacity_that_carries_half_the_heat": 1.7}, "frequency_below_which_heat_is_carried_cm-1": {"50%": 91, "90%": 141}, "percent_of_heat_by_frequency_cm-1": {"0 to 40": 8, "40 to 60": 5, "60 to 80": 17, "80 to 100": 31, "100 to 120": 18, "120 to 140": 11, "140 to 160": 5, "160 to 180": 2, "over 180": 3}, "percent_of_heat_by_branch": {"1": 41, "2": 27, "3": 30, "4": 1, "5": 1, "6": 0}, "modes_that_carry_the_most_heat": [{"branch": 3, "at": "q = (1/21, 0, 0)", "equivalent_wavevectors": 6, "frequency_cm-1": 35, "speed_km_per_s": 6.5, "lifetime_ps": 120, "percent_of_heat": 4.8}, {"branch": 3, "at": "q = (2/21, 1/21, 0)", "equivalent_wavevectors": 24, "frequency_cm-1": 79, "speed_km_per_s": 6.2, "lifetime_ps": 41, "percent_of_heat": 3.9}, {"branch": 3, "at": "q = (2/21, 1/21, 1/21)", "equivalent_wavevectors": 24, "frequency_cm-1": 87, "speed_km_per_s": 6.2, "lifetime_ps": 30, "percent_of_heat": 2.6}, {"branch": 3, "at": "q = (2/21, 0, 0)", "equivalent_wavevectors": 6, "frequency_cm-1": 69, "speed_km_per_s": 6.1, "lifetime_ps": 95, "percent_of_heat": 2.4}, {"branch": 1, "at": "q = (4/21, 2/21, 1/21)", "equivalent_wavevectors": 48, "frequency_cm-1": 82, "speed_km_per_s": 2.9, "lifetime_ps": 53, "percent_of_heat": 2.0}, {"branch": 2, "at": "q = (4/21, 2/21, 1/21)", "equivalent_wavevectors": 48, "frequency_cm-1": 94, "speed_km_per_s": 3.5, "lifetime_ps": 32, "percent_of_heat": 1.7}, {"branch": 2, "at": "q = (1/7, 2/21, 1/21)", "equivalent_wavevectors": 48, "frequency_cm-1": 77, "speed_km_per_s": 3.6, "lifetime_ps": 28, "percent_of_heat": 1.7}, {"branch": 1, "at": "q = (1/21, 1/21, 0)", "equivalent_wavevectors": 12, "frequency_cm-1": 27, "speed_km_per_s": 3.4, "lifetime_ps": 89, "percent_of_heat": 1.7}], "heat_capacity_weighted_anharmonic_linewidth_percent_of_frequency": 2.5, "cubic_forces_at_classical_thermal_displacements_percent_of_harmonic": 20, "four_phonon_percent_of_heat_carrying_phonons_scattering": 18, "tunnelling_percent_of_conductivity": 1}, "ground_state": {"method": "r²SCAN", "program": "dft", "energy_above_hull_meV_per_atom": 0, "magnetic_order": "none"}, "notes_on_the_results": {"notes": ["Its phonons live so long that scattering by electrons, which is left out, may well dominate. So the conductivity may be several times too high, and fall too fast with temperature.", "The conductivity would be 24% higher without four-phonon scattering, and 1% lower in the relaxation-time approximation.", "Our own correction for the longest sound waves, which phono3py's mesh samples poorly, gives 5% of the conductivity.", "A separate calculation of its harmonic spectrum, by frozen waves, found no imaginary mode at its own wavevectors."]}, "run_times": {"this_property": ["Drawing of randomly displaced supercells: 1 s on 4 vCPUs (AMD EPYC).", "r²SCAN single point, 74 runs: from 8 s (18 atoms, 80 k-points) to 73 s (30 atoms, 120 k-points) on 16 vCPUs, summing to 30 min.", "r²SCAN single point, 2 runs (16 atoms, 72 k-points): 24 to 29 s each on 4 vCPUs (Intel Xeon).", "phono3py and FourPhonon, phonon Boltzmann transport with three-phonon scattering and randomly sampled four-phonon processes, after a fit of force constants to given forces (2 atoms, 9,261 three-phonon q-points): 3.8 min on 16 vCPUs (AMD EPYC).", "Together these used 9.0 vCPU-hours."]}}